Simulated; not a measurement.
{"formula": "Ba5OS4", "space_group": "I4", "property": "phonon spectrum", "method": {"name": "harmonic phonons by finite displacements in r²SCAN+rVV10", "program": "The DFT code for the forces and phonopy 4.13 for the interpolation, with our own scripts for the force constants and sums", "known_error": "In our tests of r²SCAN on insulators without moments, the highest optical frequency at Γ, without any longitudinal shift, was typically 1.3% from the measured one (91 crystals) and the entropy at 298 K 1.2% (62), with nine in ten within about 6 and 4%, but one soft polar mode was 30% too low."}, "notes": ["The force constants are from frozen waves at 4 distinct wavevectors, on a superlattice that is at least 12 Å across.", "The LO–TO splitting is from Born charges and ε∞ found by perturbation theory with r²SCAN.", "The optical frequencies at Γ are without the shift of the longitudinal modes.", "The sums over the modes are given whether or not the crystal survives to each temperature, and leave out anharmonicity and thermal expansion.", "An instability between the calculated wavevectors could be missed, as could a weak one to a uniform strain.", "The Debye temperature is that of a Debye spectrum with the same mean frequency, and can lie far from the usual one, which rests on the sound waves.", "The dispersion's lines are in the reciprocal axes of the conventional cell, and run from Γ up to the wave that doubles the primitive cell. A point with * is interpolated, which is least sure for the lowest branches, and can make a real mode imaginary. At ζ = 0 the longitudinal modes have their shift for that direction.", "Wavevectors q are in the reciprocal axes of the conventional cell. After ≡ comes the shortest equivalent one.", "The remaining notes are on the crystal's structure and ground state.", "The gap in r²SCAN+rVV10 is typically 20 to 30% too narrow, by our tests."], "values": {"has_imaginary_modes": false, "highest_frequency_cm-1": 314, "optical_frequencies_at_gamma_cm-1": [51, 65, 65, 76, 80, 80, 82, 91, 105, 105, 106, 116, 146, 146, 160, 162, 174, 174, 175, 180, 180, 185, 208, 219, 223, 223, 253], "highest_longitudinal_frequency_at_gamma_cm-1": 307, "frequencies_at_zone_boundary_cm-1": {"q = (1/2, 0, 1/2)": [38, 47, 51, 61, 65, 76, 80, 81, 84, 86, 95, 105, 114, 117, 133, 148, 150, 157, 160, 164, 168, 188, 196, 198, 210, 219, 235, 242, 248, 313], "q = (1/2, 1/2, 0)": [42, 46, 46, 50, 64, 66, 74, 75, 83, 86, 91, 96, 99, 105, 110, 144, 149, 157, 163, 164, 174, 179, 181, 185, 200, 212, 219, 244, 264, 265], "q = (0, 0, 1) ≡ (1, 0, 0)": [52, 53, 53, 57, 58, 58, 65, 68, 68, 70, 97, 98, 100, 100, 115, 146, 146, 153, 166, 167, 167, 184, 187, 188, 188, 220, 236, 239, 239, 258]}, "dispersion_cm-1": {"(ζ, 0, 0)": {"ζ = 0": [0, 0, 0, 51, 65, 76, 79, 80, 82, 87, 91, 105, 106, 109, 116, 146, 160, 162, 166, 174, 175, 175, 180, 185, 208, 215, 219, 223, 253, 285], "ζ = 1/2*": [32, 35, 47, 58, 64, 66, 73, 76, 77, 84, 88, 95, 97, 109, 119, 146, 152, 162, 166, 167, 168, 172, 182, 185, 204, 212, 221, 235, 255, 274], "ζ = 1": [52, 53, 53, 57, 58, 58, 65, 68, 68, 70, 97, 98, 100, 100, 115, 146, 146, 153, 166, 167, 167, 184, 187, 188, 188, 220, 236, 239, 239, 258]}, "(ζ, ζ, 0)": {"ζ = 0": [0, 0, 0, 51, 65, 76, 79, 80, 82, 87, 91, 105, 106, 109, 116, 146, 160, 162, 166, 174, 175, 175, 180, 185, 208, 215, 219, 223, 253, 285], "ζ = 1/4*": [24, 30, 46, 54, 64, 69, 71, 76, 84, 88, 92, 94, 103, 109, 116, 146, 157, 161, 161, 168, 173, 175, 180, 192, 201, 211, 220, 234, 255, 279], "ζ = 1/2": [42, 46, 46, 50, 64, 66, 74, 75, 83, 86, 91, 96, 99, 105, 110, 144, 149, 157, 163, 164, 174, 179, 181, 185, 200, 212, 219, 244, 264, 265]}, "(0, 0, ζ)": {"ζ = 0": [0, 0, 0, 51, 65, 65, 76, 80, 80, 83, 92, 105, 105, 106, 116, 146, 146, 162, 174, 174, 175, 180, 180, 185, 202, 208, 223, 223, 238, 307], "ζ = 1/2*": [41, 42, 42, 53, 64, 64, 82, 83, 84, 84, 92, 119, 119, 121, 123, 147, 154, 160, 160, 162, 166, 196, 198, 198, 202, 223, 238, 239, 242, 313], "ζ = 1": [52, 53, 53, 57, 58, 58, 65, 68, 68, 70, 97, 98, 100, 100, 115, 146, 146, 153, 166, 167, 167, 184, 187, 188, 188, 220, 236, 239, 239, 258]}}, "density_of_states": {"bin_width_cm-1": 20, "percent_of_modes": [0, 3, 9, 14, 13, 9, 2, 10, 12, 9, 7, 5, 5, 1, 1, 1]}, "mean_frequency_cm-1": 138, "mean_frequency_by_element_cm-1": {"Ba": 88, "O": 199, "S": 183}, "debye_temperature_of_the_mean_frequency_K": 264, "widest_gap_cm-1": 11, "branch_groups": [{"branches": 15, "range_cm-1": [0, 133], "kinetic_energy_percent": {"Ba": 90}}, {"branches": 15, "range_cm-1": [144, 314], "kinetic_energy_percent": {"S": 73, "O": 17}}], "zero_point_energy_meV_per_atom": 25.6, "vibrational_free_energy_meV_per_atom": {"50 K": 25, "100 K": 19, "200 K": -5, "298 K": -41, "600 K": -193, "1000 K": -455}, "vibrational_entropy_J_per_K_mol_atoms": {"50 K": 5.9, "100 K": 15.7, "200 K": 29.9, "298 K": 39.2, "600 K": 56.3, "1000 K": 68.9}, "isochoric_heat_capacity_J_per_K_mol_atoms": {"50 K": 10.0, "100 K": 17.9, "200 K": 22.7, "298 K": 23.9, "600 K": 24.7, "1000 K": 24.8}, "isochoric_specific_heat_at_298_K_J_per_g_K": 0.287, "mean_on_site_force_constant_N_per_m": {"Ba": 77, "O": 42, "S": 68}, "rms_displacement_along_one_axis_at_298_K_Å": {"Ba": 0.11, "O": 0.151, "S": 0.107}, "rms_displacement_along_one_axis_at_0_K_Å": {"Ba": 0.041, "O": 0.08, "S": 0.057}, "rms_displacement_by_axis_at_298_K_Å": {"Ba": {"c": 0.108, "perpendicular to c": 0.112}, "O": {"c": 0.133, "perpendicular to c": 0.16}, "S": {"c": 0.108, "perpendicular to c": 0.107}}}, "structure": {"cell": {"a": 9.801, "c": 6.342}, "sites": [["Ba", "2a", 0, 0, 0], ["Ba", "8c", 0.0901, 0.2789, 0.4544], ["O", "2a", 0, 0, 0.4013], ["S", "8c", 0.0945, 0.3002, 0.9507]], "relaxed_in": "r²SCAN+rVV10", "starting_structure": "a calculated one from the Alexandria database"}, "ground_state": {"method": "r²SCAN+rVV10", "program": "dft", "energy_above_hull_meV_per_atom": 62, "magnetic_order": "none"}, "notes_on_the_results": {"notes": ["The zone's boundary is listed only where a wave doubles the cell. The softest mode there has 95% of its kinetic energy on Ba. Ba moves furthest."]}, "run_times": {"this_property": ["r²SCAN+rVV10 single point, 17 runs (10 atoms, 64 k-points): 20 to 29 s each on 4 vCPUs (AMD EPYC), summing to 6.7 min.", "r²SCAN+rVV10 single point, 55 runs (20 atoms, 32 k-points): 9 to 17 s each on 16 vCPUs (AMD EPYC), summing to 12 min.", "r²SCAN DFPT permittivity and Born charges with their ground state (10 atoms, 45 k-points, further k-points of its own for the field's response): 23 s on 4 vCPUs (Intel Xeon 6975P-C).", "phonopy, phonon spectrum and thermal properties from given force constants (10 atoms): 3 s on 4 vCPUs (Intel Xeon).", "phonopy, phonon density of states from given force constants (10 atoms): 2 s on 4 vCPUs (Intel Xeon).", "phonopy, phonon dispersion from given force constants (10 atoms): 1 s on 4 vCPUs (Intel Xeon).", "Together these used 3.8 vCPU-hours."]}}